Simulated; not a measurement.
{"formula": "Mg2SeS", "space_group": "P3m1", "property": "surface energy and band edges", "of": {"face": "(0 1 -1 1)", "terminations": ["Mg, with S at 0.71 Å beneath it as cut", "Mg, with Se at 1.47 Å beneath it as cut"]}, "method": {"name": "r²SCAN on a slab", "program": "dft"}, "notes": ["The cut breaks 6.4 Mg–S (2.45 to 2.48 Å) and 3.2 Mg–Se (2.54 Å) bonds per nm², for the two new faces together.", "The slab's two sides differ, so its energy and stress are their means, and any pair of numbers is in the order of the terminations.", "The slab is bare and stoichiometric. A learned potential (PET-OMat) chose its cut.", "The remaining notes are on the crystal's structure and ground state.", "The gap in r²SCAN is typically 20 to 30% too narrow, by our tests."], "caution": "Some of these results are doubtful; see the notes after them.", "structure": {"cell": {"a": 4.123, "c": 6.64}, "sites": [["Mg", "1a", 0, 0, 0], ["Mg", "1b", "1/3", "2/3", 0.4769], ["Se", "1a", 0, 0, 0.6111], ["S", "1b", "1/3", "2/3", 0.1073]], "relaxed_in": "r²SCAN", "starting_structure": "a calculated one from the Open Quantum Materials Database", "slab": {"atoms": 28, "thickness_A": 22.0, "surface_cell": {"a": 4.12, "b": 7.82, "gamma": 105.3}}}, "values": {"mean_surface_energy_J_per_m2": null, "ionisation_energy_eV": null, "electron_affinity_eV": null}, "ground_state": {"method": "r²SCAN", "program": "dft", "energy_above_hull_meV_per_atom": 21, "magnetic_order": "none"}, "notes_on_the_results": {"notes": ["As cut, the slab has an electric field inside, from a polar cut or from charge that passes between its sides, and it wasn't relaxed. Another termination of this face needn't have one. Such a field tilts a slab's levels, and makes its energy depend on its thickness. So its figures are unreliable, and none is given as a value."], "on_the_method": {"known_error": "None applies, since it gives no value."}}, "run_times": {"this_property": ["The learned potential PET-OMat, first guess at the structure, which DFT may not use (4 atoms): 13 s on 4 vCPUs (AMD EPYC).", "The learned potential PET-OMat, screening and relaxations of candidate slabs, 4 runs (at most 128 atoms): from 37 s (1 face) to 3.4 min (12 faces) on 16 vCPUs (AMD EPYC), summing to 6.2 min.", "r²SCAN relaxation in a fixed cell, 4 runs (cell with vacuum): from 14 s (16 atoms, 12 k-points, 4 steps) to 30 s (40 atoms, 9 k-points, 4 steps) on 16 vCPUs (AMD EPYC), summing to 79 s.", "r²SCAN single point, 14 runs: from 7 s (4 atoms, 144 k-points) to 76 s (4 atoms, 2,058 k-points) on 4 vCPUs (AMD EPYC), summing to 8.2 min.", "r²SCAN single point, 5 runs (cell with vacuum): from 23 s (40 atoms, 12 k-points) to 2.2 min (40 atoms, 56 k-points) on 16 vCPUs (AMD EPYC), summing to 5.8 min.", "r²SCAN single point with band energies, 2 runs (cell with vacuum): 28 s (24 atoms, 20 k-points, bands at 26 k-points) and 50 s (40 atoms, 12 k-points, bands at 20 k-points) on 16 vCPUs (AMD EPYC).", "r²SCAN single point with band energies, 2 runs (4 atoms, bands at 1 k-point): 5 s (75 k-points) and 6 s (100 k-points) on 4 vCPUs (AMD EPYC).", "HSE06 single point with band energies (4 atoms, 75 k-points, bands at 1 k-point): 9 s on 16 vCPUs (AMD EPYC).", "HSE06 single point, 2 runs (cell with vacuum): 17 s (16 atoms, 6 k-points) and 29 s (28 atoms, 4 k-points) on 16 vCPUs (AMD EPYC).", "Together these used 4.7 vCPU-hours.", "These runs were for 5 cuts of its faces together."]}}